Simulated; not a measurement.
{"formula": "TiFe5Al4", "space_group": "P4/mmm", "property": "relaxed structure and formation energy", "method": {"name": "r²SCAN", "program": "dft", "known_error": "On magnetic metals in our tests, it missed measured formation enthalpies by 0.08 eV per atom and volumes by 2% on average. Its competing phases and elements may have used any of our builds. Put on one zero, their energies agreed within 0.13 meV per atom in nine of ten, but about one magnetic run in fifty ended in another state."}, "notes": ["A learned potential took the relaxation's first steps, and DFT finished it. No distortion of lower symmetry was looked for, except any that an order of spins or orbitals brings, so the crystal may be unstable against one.", "The hull is built from a list of measured and predicted phases of these elements, in the same method. Most of those were relaxed by a learned potential and then loosely by DFT, which in a few left the potential's cell as it was.", "In our tests the cohesive energies of 22 transition metals missed by 0.4 eV per atom on average, and a compound carries its elements' errors in proportion.", "The states at the Fermi level are averaged over about 0.1 eV.", "A label such as Fe1 counts that element's sites, in the structure's order.", "The formation energy is relative to ω-Ti (lower in r²SCAN than its usual form), ferromagnetic bcc Fe and fcc Al.", "Our list of phases has no other structure of this formula, so none was compared.", "r²SCAN puts the magnetic metals Cr, Fe and Co too low in energy beside many of their compounds, so one that has been made can seem unstable, most of all where that element is among its competing phases. In our tests, the formation energies of CoSb, Co₂P, Zr₂Co, HfCo₂, FeGe, FeSi and Cr₃Si lay about 0.1 to 0.2 eV per atom above measured ones, but those of Pt's alloys with Cr or Fe (CrPt₃, FePt, FePt₃ and Fe₃Pt) lay about as far below.", "r²SCAN can give a metal moments that are too large, or that the real one lacks, and can choose the wrong order."], "caution": "Some of these results are doubtful; see the notes after them.", "values": {"formation_energy_eV_per_atom": -0.198, "energy_above_hull_meV_per_atom": 91, "cohesive_energy_eV_per_atom": 4.44, "band_gap_eV": 0.0, "states_at_fermi_level_per_eV_per_atom": 0.5, "unenhanced_sommerfeld_coefficient_mJ_per_K2_per_mol_of_atoms": 1.18, "density_g_per_cm3": 5.83, "volume_Å3_per_atom": 12.39, "magnetic_order": "antiferromagnetic", "kind_of_order_is_decided_in_this_method": true, "net_moment_μB_per_formula_unit": 0.0, "dimensions_of_bonding": 3, "is_polar": false, "nearest_neighbours_Å": {"Fe–Al": 2.47, "Ti–Fe": 2.51}, "neighbours": {"Ti": "8 Fe at 2.51 Å, 2 Al at 2.83 Å and 4 Ti at 2.90 Å", "Fe1": "8 Al at 2.54 Å and 6 Fe (4 at 2.90 and 2 at 2.99 Å)", "Fe2": "4 Al at 2.47 Å, 4 Ti at 2.51 Å and 6 Fe (4 at 2.90, 1 at 2.91 and 1 at 2.92 Å)", "Fe3": "8 Al (4 at 2.54 and 4 at 2.57 Å) and 6 Fe (4 at 2.90, 1 at 2.92 and 1 at 2.99 Å)", "Al1": "8 Fe (4 at 2.47 and 4 at 2.57 Å), 1 Ti at 2.83 Å and 4 Al at 2.90 Å", "Al2": "8 Fe at 2.54 Å and 6 Al (4 at 2.90, 1 at 2.98 and 1 at 3.05 Å)"}, "lowest_mixture_of_other_formulas": [{"formula": "Fe2Al", "space_group": "P-3m1", "share_of_atoms": 0.7, "formation_energy_eV_per_atom": -0.227, "structure_is_from": "Alexandria"}, {"formula": "TiAl2", "space_group": "I4_1/amd", "share_of_atoms": 0.233, "formation_energy_eV_per_atom": -0.471, "structure_is_from": "the Materials Project"}, {"formula": "Ti2Fe3Al", "space_group": "P6_3/mmc", "share_of_atoms": 0.067, "formation_energy_eV_per_atom": -0.31, "structure_is_by_analogy": true}], "energy_above_that_mixture_meV_per_atom": 91}, "structure": {"cell": {"a": 2.899, "c": 14.737}, "sites": [["Ti", "1a", 0, 0, 0], ["Fe", "1d", 0.5, 0.5, 0.5], ["Fe", "2h", 0.5, 0.5, 0.0987], ["Fe", "2h", 0.5, 0.5, 0.2971], ["Al", "2g", 0, 0, 0.1918], ["Al", "2g", 0, 0, 0.3988]], "relaxed_in": "r²SCAN", "before_relaxation": {"source": "a calculated one from the Alexandria database", "space_group": "P4/mmm", "cell": {"a": 2.902, "c": 14.35}, "sites": [["Ti", "1a", 0, 0, 0], ["Fe", "1d", 0.5, 0.5, 0.5], ["Fe", "2h", 0.5, 0.5, 0.1018], ["Fe", "2h", 0.5, 0.5, 0.3013], ["Al", "2g", 0, 0, 0.2007], ["Al", "2g", 0, 0, 0.401]]}}, "notes_on_the_results": {"notes": ["In its magnetic order, a distortion strains the crystal by up to 1.7%, which is averaged out in the structure that is given."]}, "run_times": {"relaxation_and_ground_state": ["The learned potential PET-OMat, first guess at the structure, which DFT may not use (10 atoms): 10 s on 4 vCPUs (Intel Xeon).", "r²SCAN single point, 10 runs (spin-polarised): from 30 s (10 atoms, 256 k-points, light settings) to 4.3 min (10 atoms, 288 k-points, light settings) on 4 vCPUs (AMD EPYC), summing to 16 min.", "r²SCAN relaxation, 10 runs (spin-polarised): from 11 s (10 atoms, 288 k-points, 2 steps) to 43 s (20 atoms, 160 k-points, 8 steps) on 16 vCPUs (AMD EPYC), summing to 4.1 min.", "r²SCAN single point, 27 runs: from 9 s (10 atoms, 288 k-points, light settings) to 39 s (20 atoms, 144 k-points, spin-polarised, light settings) on 4 vCPUs, summing to 10 min.", "r²SCAN single point, 16 runs (spin-polarised): from 14 s (20 atoms, 144 k-points, light settings) to 42 s (20 atoms, 360 k-points) on 16 vCPUs (AMD EPYC), summing to 5.3 min.", "r²SCAN single point with band energies (20 atoms, 378 k-points, bands at 192 k-points, spin-polarised): 66 s on 16 vCPUs (AMD EPYC).", "Together these used 4.5 vCPU-hours."]}}